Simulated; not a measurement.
{"formula": "GaSnBrCl2", "space_group": "P2_1/m", "property": "band gap", "method": {"name": "HSE06, without phonons or spin–orbit coupling, but for the values that name the coupling", "program": "dft", "known_error": "In our tests on 31 oxides and halides of Zn, Cd, Ga, In, Ge, Sn or Sb, HSE06's gap was nearly always narrower than the measured one, by 0.55 eV on average."}, "notes": ["HSE06's band edges were sought on its k-mesh, at points where the ground state's bands lie at or near their edges, and where its own levels pointed to a narrower gap. So a place that symmetry doesn't fix is usually taken from those bands, and is only rough.", "The change that spin–orbit coupling makes to the gap is from HSE06 made self-consistent with it.", "If this is a halide perovskite, its gap with the coupling is far too narrow: in our tests by 0.5 eV with germanium, and in static cubic cells by 1.1 to 2.1 with tin and 1.5 with lead.", "Coordinates of k are in the reciprocal axes of the conventional cell."], "structure": {"cell": {"a": 8.065, "b": 4.109, "c": 10.173, "beta": 105.63}, "sites": [["Ga", "2e", 0.2254, 0.25, 0.5051], ["Sn", "2e", 0.745, 0.25, 0.0331], ["Br", "2e", 0.1827, 0.25, 0.1433], ["Cl", "2e", 0.4391, 0.25, 0.8526], ["Cl", "2e", 0.8936, 0.25, 0.3683]], "relaxed_in": "r²SCAN+rVV10", "starting_structure": "a calculated one from the Alexandria database"}, "values": {"band_gap_eV": 3.5, "gap_type": "indirect", "valence_top_at": "near k = (0, 0.12, 0)", "conduction_bottom_at": "zone-boundary point k = (0, 0, 0.5)", "least_direct_gap_eV": 3.58, "least_direct_gap_at": "zone-boundary point k = (0, 0, 0.5)", "band_gap_with_spin_orbit_eV": 3.44, "least_direct_gap_with_spin_orbit_eV": 3.52}, "ground_state": {"method": "r²SCAN+rVV10", "program": "dft", "energy_above_hull_meV_per_atom": 136, "band_gap_eV": 3.01, "band_gap_with_spin_orbit_eV": 2.95, "magnetic_order": "none"}, "run_times": {"this_property": ["HSE06 single point with band energies, 2 runs (10 atoms): 11 s (12 k-points, bands at 3 k-points) and 19 s (18 k-points, bands at 9 k-points) on 16 vCPUs (Intel Xeon).", "HSE06+SOC single point with band energies (10 atoms, 12 k-points, bands at 3 k-points): 51 s on 16 vCPUs (Intel Xeon).", "Together these used 22 vCPU-minutes."]}}